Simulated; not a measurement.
{"formula": "AuGeSiP3", "space_group": "Cm", "property": "Seebeck coefficient against doping and temperature", "of": {"carriers": "electrons"}, "method": {"name": "Boltzmann equation at a constant relaxation time, on r²SCAN's bands with spin–orbit coupling", "program": "The DFT code and BoltzTraP2 26.3.1", "known_error": "In our tests on six undoped semimetals at 300 K, it had the wrong sign in four, and missed the measured coefficients by 9 to 177 μV/K. In later tests with the DFT code on ScAs and WSi₂, whose bands overlap by over 1 eV, it had the right signs, and missed their small coefficients by up to 7 μV/K. Our only test on a doped crystal whose bands overlap by over 0.1 eV in r²SCAN was Cu₃SbSe₄, which is really a semiconductor, and there it missed measured coefficients by up to 340 μV/K."}, "notes": ["BoltzTraP2 interpolated the bands from 556 k-points that symmetry leaves distinct, and misses further points near the edges by about 14 meV.", "Each mass is that of one parabolic band with as many electrons and the same conductivity or Seebeck coefficient. Those are of the electrons alone, and count the undoped crystal's own among them.", "The values without an axis are for grains of all orientations side by side. In so low a symmetry the axes are the conductivity's principal ones, which are found anew at each doping and temperature.", "While one sign of carrier conducts, the coefficient depends on how the relaxation time changes with energy, and not on its length. The second set of values has scattering in proportion to the density of states, which in doped crystals missed measurements by more, nearly always falling short, and sometimes had the wrong sign. Among undoped semimetals it had the measured sign in CoSi, NbP, NbAs, TaAs and ScAs, but on r²SCAN's bands not in Fe₂VAl.", "Doping only moves the Fermi level in the static crystal's bands, which is crude at 10²¹ per cm³. Phonon drag and polarons are left out, and whether the crystal can be so doped or so heated isn't calculated."], "caution": "Some of these results are doubtful; see the notes after them.", "structure": {"cell": {"a": 12.633, "b": 3.796, "c": 5.508, "beta": 115.67}, "sites": [["Au", "2a", 0, 0, 0], ["Ge", "2a", 0.3338, 0, 0.3345], ["Si", "2a", 0.664, 0, 0.6634], ["P", "2a", 0.17, 0, 0.9095], ["P", "2a", 0.5036, 0, 0.2789], ["P", "2a", 0.8255, 0, 0.5839]], "relaxed_in": "r²SCAN", "starting_structure": "a calculated one from the Open Quantum Materials Database"}, "values": {"seebeck_coefficient_microvolt_per_K": null}, "ground_state": {"method": "r²SCAN", "program": "dft", "energy_above_hull_meV_per_atom": 61, "magnetic_order": "none"}, "notes_on_the_results": {"notes": ["The interpolation misses further points near the edges by about 14 meV, which is more than our check allows. So the figures are only a guide, and aren't counted as this crystal's values.", "The undoped crystal's own electrons and holes change the coefficient by 10 μV/K or more up to 10²⁰ per cm³ at 300 K, up to 10²⁰ at 600 K and up to 10²¹ at 900 K, and the second set's often at heavier doping and lower temperature too. Those values hang on the overlap, and on giving electrons and holes the same relaxation time. r²SCAN can close a real gap. HSE06 gives these bands no gap.", "The bands have an overlap of 0.21 eV, against an overlap of 0.21 eV without spin–orbit coupling. A narrow gap or an overlap can change much with the method, and these results with it.", "Within 0.3 eV of their bottom, the conduction bands have minima at a point near k = (1.26, 0, −0.37) (2 valleys, in one spin–orbit branch), at a point near k = (1.24, 0, −0.35) (2 valleys, in one spin–orbit branch, 0.05 eV higher), at a point near k = (0.06, 0, 0.07) (2 valleys, 0.16 eV higher) and at a point near k = (0.72, 0, 0.26) (2 valleys, 0.26 eV higher). Here k is in the reciprocal axes of the conventional cell. Valleys with a barrier of under 15 meV between them count as one. Where the coupling parts the spins, a valley that is named for a point may lie beside it.", "If the real crystal has a gap, even HSE06 may leave it too narrow or closed, since the structure was relaxed without one, which can move the bonds that set it.", "The undoped values hang on the overlap, and the coefficient above all on the assumption that electrons and holes have the same relaxation time. At 600 K the two sets disagree even in its sign, so the bands alone don't settle it.", "The highest power factor is sought among the dopings of 10¹⁷ to 10²¹ per cm³ that give the coefficient the carriers' own sign, and leave the Fermi level within 0.5 eV of the overlap. At 900 K it is still rising at one of those limits. At 300, 600 and 900 K its coefficient is under 100 μV/K in size, so the carriers' own conduction of heat would leave a poor thermoelectric.", "The remaining notes are on the crystal's structure and ground state.", "The ground state's bands, in r²SCAN, touch or overlap only slightly, and that functional can close a real gap."]}, "run_times": {"this_property": ["r²SCAN+SOC single point with band energies, 3 runs (6 atoms, 432 k-points): from 17 s (bands at 257 k-points) to 48 s (bands at 241 k-points) on 16 vCPUs, summing to 92 s.", "BoltzTraP2, band interpolation and Boltzmann transport (6 atoms, 12 bands, 556 irreducible k-points): 7 s on 4 vCPUs (AMD EPYC).", "BoltzTraP2, band interpolation and search for valleys (6 atoms, 12 bands, 556 irreducible k-points): 5 s on 4 vCPUs (AMD EPYC).", "Together these used 25 vCPU-minutes."]}}